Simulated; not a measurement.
{"material": "amorphous SiO₂/largely crystalline HfO₂ with an oxide layer of 75% Ho and 25% Gd", "family": "dipole layers between amorphous silica and largely crystalline hafnia", "design": {"dopant": "Ho", "codopant": "Gd", "share": 25}, "added_cations_1e14_per_cm2": {"Gd": 1.81, "Ho": 5.44}, "method": "Learned potentials made this structure. NEP89 quenched the two films, and PET-MAD relaxed them, and then, with every mass set to 25 u, melted the middle of the stack at 5000 K, held it at 3200 K for 4.5 ps, cooled it to 1400 K in 9 ps and then to 100 K, and relaxed it. r²SCAN in VASP at 420 eV (PAW, Γ point, dipole correction) then relaxed it for up to 12 steps, towards 0.12 eV/Å. Atoms tagged 0 stayed where the potentials put them, and those tagged 2 moved as one body. A threshold shift is the vacuum step of a blank, which is the same stack with a layer of HfO₂, less this stack's. The learned potential is poor for open 4f shells, so it melted Y in place of Gd, and only the DFT relaxation tells the two apart. There Gd is trivalent, with its 4f electrons held in the core, so their levels are left out of the gap. The learned potential is poor for open 4f shells, so it melted Y in place of Ho, and only the DFT relaxation tells the two apart. There Ho is trivalent, with its 4f electrons held in the core, so their levels are left out of the gap. Our DFT code has no PAW file of Eu, Gd or Yb with 4f in the core, so VASP calculated these cells. The undoped ones are our DFT code's.", "check_against_measurements": "This method missed its check: for six elements, differences between mean shifts were 0.32 V off, where 0.25 was allowed and predicting no change gives 0.44. That supports a large change's direction, and not its size. The other quantities are unchecked. Measured with Gd alone, in other stacks: about −0.35 V from a cap of unknown dose, though +0.11 V without the gate's silicon overlayer (Caraveo-Frescas et al., Applied Physics Letters, 2012). No measured shift was compared for Ho.", "limits": "There is no silicon channel, gate metal or fixed charge, and the layer was put at the interface by hand. The potentials have no explicit long-range electrostatics. PET-MAD's energies favour large dipoles more than r²SCAN's do, so it probably exaggerates differences between layers. The slab's free faces can set its gap. The melt's height is fixed by an assumed volume for each oxide, which the added thickness mostly repeats.", "note": "This is one small glass. Its step scatters from glass to glass by 0.6 to 1.2 V, depending on the layer, so only the mean of many is a prediction. A state's shares are of its weight inside VASP's PAW spheres, and another division would give other shares.", "caution": "Some of these results are doubtful; see the notes after them.", "zero_of_the_shifts": "The blank only adds HfO₂ to HfO₂, which should shift nothing, yet its vacuum step lies 0.26 ± 0.05 V from that of the stack with no layer, for an unknown cause. So the zero of these shifts is unsure by about that much, and those from the blank were mostly more negative than the measured ones. This layer's mean shift is negative from the blank and positive from the stack with no layer, so the calculation doesn't show which way it moves a threshold.", "threshold_shift_of_all_cells_V": {"mean": -0.245, "standard_error": 0.076, "cells": 127, "mean_from_the_stack_with_no_layer": 0.015}, "r2SCAN": {"vacuum_step_hafnia_less_silica_eV": -1.294, "slab_gap_eV": 4.361, "highest_filled_state_shares": {"O": 0.96, "Si": 0.01, "Hf": 0.02, "Ho": 0.02, "Gd": 0.0}, "lowest_empty_state_shares": {"O": 0.15, "Si": 0.0, "Hf": 0.85, "Ho": 0.0, "Gd": 0.0}, "threshold_shift_V": -0.134, "largest_force_left_eV_per_angstrom": 0.715, "dopants": {"Gd": {"effective_coordination_number": 4.91, "oxygen_bond_angstrom": 2.298, "share_of_its_oxygens_on_Si": 0.64, "share_of_its_oxygens_on_Hf": 0.36}, "Ho": {"effective_coordination_number": 5.51, "oxygen_bond_angstrom": 2.294, "share_of_its_oxygens_on_Si": 0.5, "share_of_its_oxygens_on_Hf": 0.54}}, "Si_O_Si_bridges": 40, "oxygens_on_one_Si": 16, "O_O_bonds": 0}, "structure_from_the_learned_potentials": {"cell_angstrom": [10.5, 10.5, 29.0], "elements": "O Si Si Si O O O Si O O O Si Si O Si O Si Si Si O Si O O Si O O O Si Si O O O O O Si O O Si O O Si O O O O Si O O Si O O O O Si O Si O O O Si Si O O Si O O O O O O O O O O O O O O O Hf O O O Hf O O O Hf O O Hf O Hf O O O O Hf O O O Hf O O Hf O O Hf Hf Hf O O O Hf O Hf O O O O O Hf Hf Hf Hf O O O Hf Hf O O Hf O O O Hf Hf Hf O Hf O O O Ho O Ho Ho O O Ho Ho O O Gd O O O O Ho O O O Gd", "tags": "00111100000110111001000110100110001110100111110011010100111110001101111012212111111212121221211121122221122121122121221212122111122212221121222111111111111111111111", "positions_angstrom": [[3.377, 3.662, 5.71], [4.443, 4.417, 6.694], [7.222, 6.691, 8.84], [1.692, 6.15, 13.275], [5.366, 8.9, 12.999], [1.263, 6.58, 11.788], [4.053, 10.207, 8.159], [3.452, 9.07, 7.156], [10.32, 10.194, 5.524], [0.429, 7.787, 6.807], [9.6, 4.135, 7.022], [4.367, 8.539, 11.742], [4.99, 0.147, 9.389], [0.727, 4.237, 5.067], [2.738, 0.939, 15.211], [4.676, 1.764, 9.676], [0.147, 7.578, 11.109], [1.226, 7.245, 8.156], [0.24, 4.218, 8.14], [6.07, 4.7, 12.403], [5.361, 7.169, 6.639], [0.87, 9.965, 7.979], [9.397, 2.346, 5.033], [7.806, 9.607, 9.731], [0.755, 1.23, 9.844], [4.699, 8.564, 6.252], [8.581, 4.796, 13.178], [9.644, 3.925, 5.435], [10.428, 0.563, 8.654], [2.066, 1.977, 16.322], [9.095, 10.413, 9.219], [4.219, 6.012, 6.572], [7.773, 5.666, 7.666], [6.551, 6.678, 5.647], [0.881, 2.685, 10.496], [4.499, 4.375, 10.662], [10.423, 3.683, 9.624], [0.819, 9.331, 6.479], [2.295, 1.253, 13.684], [2.749, 7.837, 7.994], [1.814, 3.294, 5.913], [8.031, 8.03, 9.274], [0.24, 6.837, 18.189], [0.022, 8.985, 11.87], [7.209, 7.02, 12.932], [5.536, 5.558, 11.123], [6.019, 4.172, 6.302], [0.948, 5.666, 8.252], [7.155, 3.938, 13.306], [6.535, 10.364, 9.006], [9.992, 1.498, 7.401], [9.28, 6.677, 11.346], [1.41, 1.772, 5.503], [3.966, 3.238, 9.638], [2.364, 9.515, 6.028], [7.235, 5.285, 6.157], [2.906, 8.752, 12.287], [2.484, 3.083, 10.366], [0.57, 7.76, 9.554], [8.736, 6.44, 12.858], [6.345, 7.998, 13.884], [4.112, 3.984, 8.219], [5.928, 7.349, 8.167], [10.37, 1.303, 5.819], [6.765, 5.749, 10.081], [0.602, 2.722, 12.063], [1.483, 3.366, 7.511], [7.663, 9.782, 11.307], [4.649, 9.696, 10.64], [9.659, 7.099, 13.958], [4.813, 7.009, 11.279], [8.346, 4.826, 5.04], [1.887, 5.592, 16.528], [3.557, 5.292, 22.149], [0.056, 0.041, 22.146], [8.413, 5.988, 16.237], [7.055, 7.819, 21.959], [5.738, 7.217, 15.183], [3.58, 3.796, 14.924], [3.697, 2.542, 19.873], [5.318, 6.669, 20.371], [1.892, 1.507, 20.202], [3.253, 5.658, 13.212], [0.056, 3.818, 23.535], [1.866, 6.555, 20.291], [8.805, 2.524, 23.906], [3.125, 3.82, 18.444], [1.806, 1.154, 22.429], [8.893, 2.876, 16.076], [5.305, 7.776, 23.914], [3.557, 3.816, 23.532], [7.734, 2.438, 13.002], [5.308, 1.153, 22.429], [5.265, 4.534, 16.91], [10.45, 0.972, 18.128], [0.399, 4.001, 19.014], [3.555, 2.565, 21.946], [0.068, 2.247, 19.681], [3.903, 1.38, 18.209], [1.81, 4.964, 23.966], [3.556, 0.038, 22.143], [8.806, 6.41, 22.446], [1.805, 2.524, 23.9], [5.377, 1.321, 20.258], [5.469, 10.487, 18.457], [8.806, 10.221, 23.963], [0.057, 5.294, 22.153], [7.261, 7.97, 19.891], [0.055, 9.073, 23.542], [3.916, 2.894, 16.623], [5.55, 9.163, 19.946], [5.306, 2.523, 23.901], [0.049, 2.569, 21.948], [5.44, 5.434, 18.756], [5.307, 4.963, 23.964], [10.456, 7.915, 19.825], [0.047, 7.82, 21.96], [8.803, 7.778, 23.921], [3.854, 9.282, 18.103], [7.055, 2.567, 21.946], [6.728, 6.996, 18.163], [8.806, 1.157, 22.432], [6.992, 2.666, 19.749], [5.308, 6.405, 22.442], [7.058, 3.816, 23.534], [9.321, 8.721, 16.492], [5.26, 3.867, 20.033], [3.689, 6.501, 18.359], [7.558, 4.24, 16.544], [3.556, 9.072, 23.538], [7.058, 5.292, 22.151], [1.807, 10.219, 23.96], [1.726, 5.431, 18.502], [5.305, 10.219, 23.961], [1.803, 7.777, 23.913], [8.808, 4.965, 23.967], [7.512, 7.92, 16.449], [3.586, 8.022, 19.718], [7.056, 9.071, 23.54], [1.692, 9.037, 19.545], [1.806, 6.406, 22.443], [7.057, 0.039, 22.146], [3.554, 7.817, 21.958], [8.793, 6.663, 20.386], [8.799, 0.539, 16.775], [8.726, 1.747, 20.282], [2.709, 3.47, 12.963], [1.349, 9.473, 13.464], [6.608, 3.975, 14.804], [2.111, 9.995, 15.645], [7.879, 0.184, 13.152], [2.016, 0.026, 17.892], [7.341, 4.297, 18.608], [8.858, 9.085, 19.509], [3.766, 5.94, 15.384], [7.332, 9.076, 14.617], [4.327, 1.189, 15.545], [9.554, 0.709, 14.426], [6.876, 1.611, 18.044], [0.057, 6.843, 15.942], [1.735, 7.327, 14.426], [6.899, 9.622, 17.344], [0.97, 4.731, 13.767], [9.902, 2.881, 14.004]]}, "structure_after_r2SCAN": {"cell_angstrom": [10.5, 10.5, 29.0], "elements": "O Si Si Si O O O Si O O O Si Si O Si O Si Si Si O Si O O Si O O O Si Si O O O O O Si O O Si O O Si O O O O Si O O Si O O O O Si O Si O O O Si Si O O Si O O O O O O O O O O O O O O O Hf O O O Hf O O O Hf O O Hf O Hf O O O O Hf O O O Hf O O Hf O O Hf Hf Hf O O O Hf O Hf O O O O O Hf Hf Hf Hf O O O Hf Hf O O Hf O O O Hf Hf Hf O Hf O O O Ho O Ho Ho O O Ho Ho O O Gd O O O O Ho O O O Gd", "tags": "00111100000110111001000110100110001110100111110011010100111110001101111012212111111212121221211121122221122121122121221212122111122212221121222111111111111111111111", "positions_angstrom": [[3.377, 3.662, 5.71], [4.443, 4.417, 6.694], [7.244, 6.689, 8.818], [1.989, 6.244, 13.238], [5.521, 8.693, 13.063], [1.45, 6.712, 11.801], [4.053, 10.207, 8.159], [3.452, 9.07, 7.156], [10.32, 10.194, 5.524], [0.429, 7.787, 6.807], [9.6, 4.135, 7.022], [4.566, 8.455, 11.752], [5.056, 0.091, 9.367], [0.727, 4.237, 5.067], [3.346, 1.104, 15.117], [4.805, 1.723, 9.656], [0.314, 7.694, 11.148], [1.226, 7.245, 8.156], [0.24, 4.218, 8.14], [6.44, 4.434, 12.315], [5.361, 7.169, 6.639], [0.87, 9.965, 7.979], [9.397, 2.346, 5.033], [7.827, 9.555, 9.708], [0.766, 1.238, 9.841], [4.699, 8.564, 6.252], [8.986, 4.691, 12.972], [9.644, 3.925, 5.435], [10.428, 0.563, 8.654], [2.809, 2.104, 16.333], [9.13, 10.426, 9.316], [4.219, 6.012, 6.572], [7.773, 5.666, 7.666], [6.551, 6.678, 5.647], [1.028, 2.701, 10.447], [4.627, 4.294, 10.733], [10.492, 3.682, 9.64], [0.819, 9.331, 6.479], [2.717, 1.48, 13.67], [2.749, 7.837, 7.994], [1.814, 3.294, 5.913], [8.094, 8.014, 9.182], [1.058, 6.96, 18.101], [0.159, 9.113, 11.988], [7.476, 6.855, 12.929], [5.763, 5.439, 11.167], [6.019, 4.172, 6.302], [0.948, 5.666, 8.252], [7.651, 3.704, 13.146], [6.592, 10.316, 8.938], [9.992, 1.498, 7.401], [9.469, 6.786, 11.322], [1.41, 1.772, 5.503], [4.103, 3.202, 9.621], [2.364, 9.515, 6.028], [7.235, 5.285, 6.157], [3.11, 8.77, 12.301], [2.607, 3.062, 10.226], [0.661, 7.838, 9.576], [9.037, 6.347, 12.827], [6.776, 8.033, 13.797], [4.112, 3.984, 8.219], [5.928, 7.349, 8.167], [10.37, 1.303, 5.819], [6.902, 5.681, 10.045], [0.937, 2.767, 12.028], [1.483, 3.366, 7.511], [7.633, 9.586, 11.291], [4.808, 9.595, 10.611], [10.015, 6.94, 13.925], [5.046, 6.917, 11.28], [8.346, 4.826, 5.04], [2.57, 5.674, 16.449], [4.464, 5.439, 22.002], [0.963, 0.188, 21.999], [8.989, 5.937, 16.151], [7.963, 7.966, 21.812], [6.354, 7.335, 15.233], [4.211, 3.957, 14.77], [4.582, 2.677, 19.716], [6.2, 6.786, 20.227], [2.788, 1.637, 20.045], [3.561, 5.789, 13.097], [0.964, 3.965, 23.388], [2.759, 6.69, 20.164], [9.712, 2.671, 23.759], [3.954, 3.962, 18.327], [2.714, 1.302, 22.282], [9.603, 2.816, 16.101], [6.213, 7.924, 23.767], [4.464, 3.964, 23.385], [8.364, 2.246, 12.828], [6.216, 1.301, 22.282], [6.076, 4.558, 16.814], [11.303, 1.004, 18.058], [1.273, 4.107, 18.928], [4.462, 2.712, 21.798], [0.939, 2.344, 19.558], [4.831, 1.545, 18.039], [2.718, 5.111, 23.819], [4.464, 0.186, 21.996], [9.714, 6.557, 22.299], [2.713, 2.671, 23.752], [6.254, 1.458, 20.136], [6.342, 10.613, 18.346], [9.714, 10.368, 23.816], [0.965, 5.441, 22.006], [8.137, 8.08, 19.744], [0.963, 9.221, 23.394], [4.679, 3.031, 16.434], [6.472, 9.296, 19.816], [6.214, 2.67, 23.754], [0.956, 2.716, 21.801], [6.267, 5.553, 18.613], [6.214, 5.11, 23.817], [11.317, 8.081, 19.694], [0.955, 7.968, 21.813], [9.711, 7.925, 23.774], [4.713, 9.438, 18.037], [7.962, 2.714, 21.799], [7.541, 7.128, 18.04], [9.713, 1.304, 22.284], [7.861, 2.79, 19.643], [6.216, 6.553, 22.295], [7.965, 3.963, 23.387], [9.994, 8.673, 16.266], [6.118, 3.992, 19.902], [4.522, 6.631, 18.209], [8.204, 4.174, 16.438], [4.464, 9.219, 23.391], [7.966, 5.439, 22.004], [2.715, 10.366, 23.813], [2.549, 5.551, 18.414], [6.213, 10.366, 23.814], [2.711, 7.925, 23.766], [9.716, 5.112, 23.82], [8.152, 7.972, 16.255], [4.445, 8.136, 19.583], [7.964, 9.219, 23.393], [2.569, 9.163, 19.442], [2.714, 6.554, 22.296], [7.965, 0.186, 21.999], [4.462, 7.964, 21.81], [9.69, 6.827, 20.258], [9.609, 0.542, 16.738], [9.608, 1.881, 20.163], [3.136, 3.596, 12.89], [1.694, 9.568, 13.616], [7.276, 3.715, 14.704], [2.797, 10.132, 15.58], [8.884, -0.064, 12.826], [2.899, 0.183, 17.835], [8.148, 4.402, 18.485], [9.711, 9.209, 19.291], [4.304, 6.13, 15.205], [7.906, 9.1, 14.294], [4.953, 1.356, 15.298], [10.349, 0.604, 14.404], [7.764, 1.689, 17.972], [0.575, 6.74, 15.923], [2.072, 7.414, 14.404], [7.665, 9.727, 17.115], [1.397, 4.778, 13.783], [10.426, 2.836, 14.001]]}, "notes_on_the_results": {"known_limit": "Where our DFT code holds a lanthanide's 4f shell in the core, it uses pslibrary's PAW files with an added f projector. That projector was set by agreement with VASP, so a repeat in VASP isn't wholly independent. "}, "run_times": ["melt and quench of 2 cells with the learned potential PET-MAD, 64 runs (164 atoms): 2,476 to 5,236 s each on 4 vCPUs (AMD EPYC, Intel Xeon).", "r²SCAN relaxation in VASP, 128 runs (164 atoms): 1,748 to 6,874 s each on 16 vCPUs (AMD EPYC, Intel Xeon).", "HSE06 single point in VASP, 4 runs (164 atoms): 1,313 to 2,103 s each on 16 vCPUs (AMD EPYC, Intel Xeon)."]}